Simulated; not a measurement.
{"film": "amorphous InGaZnO₄ of low density (4.75 g/cm³)", "defect": "one H in an oxygen vacancy", "method": "Plane-wave PAW DFT in VASP 6.6.1, with the potentials In_d, Ga_d_GW, Zn, O and H, at 450 eV, in a periodic amorphous cell of about 72 metal atoms, made self-consistent at the one k-point (¼, ¼, ¼). Each run begins with a rough one in PBEsol, which in a charged cell gives a BRMIX warning, as it starts from neutral atoms. Every run is a single point at a structure that r²SCAN relaxed in our DFT code, in a cell that a learned potential had quenched. A defect's structure is a minimum from a search about one site. It needn't be the lowest there, nor its charge the stable one. The cell has one defect for about 100 O, and a uniform background cancels any charge. Its O are matched to the perfect film's by the least movement, which also names any vacant site, and a distance from the defect is from the nearest of that site and its H. r²SCAN and LAK are meta-GGAs, and HSE06 is a screened hybrid. A shift is a core electron's binding energy, as XPS sees it, less its element's mean in the perfect cell. An initial-state shift has no hole, and is that of the depth of r²SCAN's 1s level, for the metals too. A shift with the hole comes from the cost in total energy of taking an electron from one atom's O 1s, In 3d, Ga 2p or Zn 2p shell and out of the cell, while the valence electrons relax, without spin, and the atoms and the other core electrons are held. That cost less the 1s level's depth is set against its mean over eight O, or two atoms of that metal, drawn at random from the perfect cell, and the difference is added to the initial-state shift. A defect's cell is aligned with the perfect one on the levels of the half of the atoms that lie furthest from the defect. The atoms described are any hydroxyl's O, the nearest metal to any H on metal and, where electrons are trapped, the nearby metal or pair of metals whose spheres gain most s electrons in r²SCAN. Beside an H, those must also match the metals that hold the electrons in our DFT code. If that leaves no O or no metal, the most changed one is added, which is that within 4 Å whose 1s level the defect moves most, up or down. In, Ga and Zn count as bonded to O within 2.65, 2.35 and 2.5 Å, and to H within 2.45, 2.2 and 2.25, and H to O within 1.3.", "film's_making": "The film is modelled by 8 cubic, periodic and stoichiometric cells of 168 atoms, with no surface and no hydrogen of their own. A learned potential cooled each from a melt, at 10 K/ps from 1,900 to 700 K, in a swollen box that it then released, which left it less dense, with wider voids. r²SCAN relaxed the cells to zero pressure, though a cube keeps a shear stress of about 1 GPa, and aged them: it put a vacancy (neutral, and +2) or a proton at each O, or a hydride beside each metal atom, relaxed, undid that and relaxed again, and kept any form that was over 0.04 eV lower with no O–O or metal–metal bond. A wider search can still find lower ones. A sputtered or ALD film isn't made so, and its structure may differ.", "known_errors": "An initial-state shift can have the wrong sign beside a defect: in our first 450 or so defects, r²SCAN's hole added 0.4 to 1.0 eV at a hydroxyl, and took 0.3 to 1.0 eV from a metal with trapped electrons, 0.2 ± 0.1 from a hydride's metal and 0.1 ± 0.2 from an O beside a vacancy. Beside a charged defect that was alone, with no free carriers, the shifts would be roughly 0.2 eV higher for each positive charge and lower for each negative one, which can be 100% of them, and that isn't added. The few drawn atoms leave the zero of the shifts with a hole unsure by about 0.04 eV, or 8% of a shift of 0.5 eV. In five defects' cells, a cutoff of 600 eV or four k-points moved r²SCAN's shifts by at most 0.01 eV, or 2% of their mean size. Between gases, such shifts were within about 5% of those of PySCF with all electrons, though each metal had only two or three gases. No larger cell was tried, and no second code has repeated a film.", "lab_check": "Against hydroxyls' measured O 1s shifts in eight crystalline hydroxides and oxyhydroxides, r²SCAN's were 14% (0.16 eV) off on average, mostly too small, which passes our bar of 25%. LAK's and HSE06's were 12% off. In amorphous InGaZnO₄, ZnGa₂O₄ and ZnAl₂O₄, seven separations of O 1s from a metal's line, less the same in that metal's own oxide, were 92% (0.23 eV) off in r²SCAN, which misses that bar, though the sources themselves scatter by 0.1 to 0.3 eV. The shifts of metal–metal bonds in GaSe and InSe had the right sign and were 33% too small, but are too few for a test. No shift at a vacancy or a hydride was checked.", "series": "XPS shifts: single H atoms in oxygen vacancies in amorphous InGaZnO₄ of low density (4.75 g/cm³)", "cell": {"name": "cell 5, site 116, from a later search", "atoms_with_no_defect": "In24 Ga24 Zn24 O96", "side_Å": 13.77, "film's_density_g/cm³": 4.75}, "charge": "−1", "hydrogen_is": "H on metal", "metals_about_the_vacant_site_in_the_perfect_film": "In3", "atoms_within_4_Å_of_the_defect_or_described_below,_by_their_numbers_in_this_cell,_xyz_in_Å": "the vacant site: 1.45 -0.51 -0.23; H 167: 0.00 0.00 0.00; Zn 71: -1.56 0.17 -0.40; In 16: 1.36 -1.22 1.26; In 15: 2.55 -1.18 -1.41; In 4: 0.92 1.60 -0.56; O 127: 2.00 0.77 -2.15; O 115: -1.04 2.03 -1.02; O 152: -0.37 -0.65 2.44; O 111: -0.83 -2.55 0.44; O 150: -1.75 -0.89 -2.02; O 126: 1.36 1.99 1.46; Zn 60: -0.88 -2.53 -1.49; O 104: 0.95 -2.74 -2.28; O 87: -2.92 0.13 0.97; O 107: 4.43 -0.02 -1.05; O 125: 1.64 -3.32 1.26; In 22: -2.10 -1.68 1.88; Zn 56: 1.90 -3.94 -0.76; O 105: 3.60 -3.14 -1.10; O 98: 2.04 -1.03 3.37; In 3: 3.72 1.92 -1.84; O 142: -1.90 2.53 2.04; Zn 67: -2.26 3.01 0.19; O 92: 2.35 3.18 -0.71", "about_this_form": ["In r²SCAN this form's highest filled level lies over the conduction edge or within 0.3 eV of it, so in a larger cell the band may take its electrons.", "Its H is bonded as at charge +1, and metals nearby trap the two further electrons. Except in Ga-rich films with no In, such forms nearly always lie over their site's form at +1 in HSE06, even with the Fermi level at the conduction edge."], "atoms": [{"line": "O 1s of atom 125", "is": "the most changed O within 4 Å", "neighbours_(and_how_many_O_each_metal_has)": "Ga at 1.84 Å (4 O), In at 2.12 Å (3 O), Zn at 2.13 Å (4 O), In at 2.21 Å (6 O)", "from_the_defect_Å": 3.18, "in_the_perfect_film": "Ga at 1.86 Å (4 O), In at 2.08 Å (5 O), Zn at 2.12 Å (4 O), In at 2.31 Å (5 O)", "moved_from_there_Å": 0.24, "initial-state_shift_in_r²SCAN_eV": -0.35, "of_which_the_change_from_the_perfect_film_eV": -0.58, "shift_with_the_hole_eV": {"r²SCAN": -0.53, "LAK": -0.57, "HSE06": -0.55}}, {"line": "Zn 2p of atom 71", "is": "the nearest metal to an H on metal", "neighbours": "O at 1.94, 1.94 and 2.03 Å; H at 1.62 Å; nearest metal Ga at 2.84 Å", "from_the_defect_Å": 1.62, "in_the_perfect_film": "O at 1.97, 1.98, 2.00 and 2.02 Å; nearest metal Zn at 2.78 Å", "moved_from_there_Å": 0.28, "initial-state_shift_in_r²SCAN_eV": 0.41, "of_which_the_change_from_the_perfect_film_eV": 0.27, "shift_with_the_hole_eV": {"r²SCAN": 0.0, "LAK": -0.02, "HSE06": -0.05}}, {"line": "In 3d of atom 16", "is": "a metal with a share of the trapped electrons", "neighbours": "O at 2.12, 2.17 and 2.22 Å; H at 2.22 Å; nearest metal In at 2.92 Å", "from_the_defect_Å": 1.65, "in_the_perfect_film": "O at 2.00, 2.08, 2.10, 2.15 and 2.25 Å; nearest metal Ga at 2.95 Å", "moved_from_there_Å": 0.57, "s_electrons_gained_in_r²SCAN": 0.13, "initial-state_shift_in_r²SCAN_eV": -0.13, "of_which_the_change_from_the_perfect_film_eV": 0.27, "shift_with_the_hole_eV": {"r²SCAN": -0.77, "LAK": -0.76, "HSE06": -0.83}}, {"line": "In 3d of atom 15", "is": "a metal with a share of the trapped electrons", "neighbours": "O at 2.16, 2.23, 2.25, 2.41 and 2.43 Å; nearest metal Zn at 2.91 Å", "from_the_defect_Å": 1.75, "in_the_perfect_film": "O at 2.07, 2.16, 2.20, 2.27, 2.27 and 2.31 Å; nearest metal Ga at 2.99 Å", "moved_from_there_Å": 0.49, "s_electrons_gained_in_r²SCAN": 0.11, "initial-state_shift_in_r²SCAN_eV": 0.08, "of_which_the_change_from_the_perfect_film_eV": 0.19, "shift_with_the_hole_eV": {"r²SCAN": -0.49, "LAK": -0.48, "HSE06": -0.56}}], "other_atoms_within_4_Å": {"columns": "the atom (and its neighbours), its distance from the defect in Å, its initial-state shift in r²SCAN, and the change in that from the perfect film, in eV", "rows": ["In 4 (4 O and 1 H, was 5 O) 1.93 -0.22 0.34", "O 127 (In3) 2.38 -0.25 0.33", "O 115 (InZn3) 2.50 0.08 -0.32", "O 152 (In2Ga) 2.55 -0.71 -0.23", "O 111 (In2Zn, was In2Zn2) 2.72 -0.79 -0.48", "O 150 (GaZn2) 2.82 -0.14 0.25", "O 126 (In2Ga) 2.82 -0.41 0.23", "Zn 60 (4 O) 3.07 -0.35 -0.25", "O 104 (InGaZn2) 3.07 0.18 -0.27", "O 87 (In2GaZn) 3.08 0.11 0.15", "O 107 (In2Ga2) 3.13 -0.26 0.12", "In 22 (5 O) 3.28 -0.03 -0.26", "Zn 56 (4 O) 3.49 0.15 -0.23", "O 105 (InZn3) 3.51 0.00 -0.21", "O 98 (InGa2) 3.68 -0.30 -0.25", "In 3 (5 O) 3.70 0.10 0.17", "O 142 (InGaZn) 3.77 0.08 0.19", "Zn 67 (4 O) 3.77 0.24 0.11", "O 92 (In2Ga) 3.83 -0.33 0.11"]}, "initial-state_shifts_in_r²SCAN_of_the_cell's_95_O": {"mean_change_from_the_perfect_film_of_the_14_within_4_Å_eV": -0.07, "greatest_eV": {"here": 1.02, "at_the_same_sites_in_the_perfect_film": 0.91}, "number_over_+0.8_eV": {"here": 1, "at_the_same_sites_in_the_perfect_film": 2}}, "rough_addition_to_the_shifts_beside_the_defect_if_it_were_alone,_with_no_background_or_free_carriers,_as_a_point_charge_in_the_film's_calculated_static_permittivity_eV": -0.3, "mean_seconds_for_one_hole_on_16_vCPUs,_with_the_last_two_starting_from_r²SCAN's_orbitals": {"the start in PBEsol": 357, "r²SCAN": 595, "LAK": 672, "HSE06": 3136}, "run_times": ["r²SCAN ground state, with core levels and field gradients, in VASP, 2 runs (168 atoms): 491 to 758 s each on 16 vCPUs (Intel Xeon).", "single points with a core hole in r²SCAN, then LAK, then HSE06, in VASP, 4 runs (168 atoms): 3,792 to 5,400 s each on 16 vCPUs (AMD EPYC, Intel Xeon).", "LAK ground state, with core levels and field gradients, in VASP (168 atoms): 1,019 s on 16 vCPUs (AMD EPYC).", "HSE06 ground state, with core levels and field gradients, in VASP (168 atoms): 4,197 s on 16 vCPUs (Intel Xeon)."]}